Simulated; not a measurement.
{"material": "amorphous Si₀.₈Ca₀.₂O₁.₈ on 4H-SiC", "family": "amorphous insulators on GaN and silicon carbide", "design": {"channel": "4H-SiC", "host": "Si", "guest": "Ca", "share": 0.2, "nitrogen": 0}, "what": "one periodic stack of amorphous Si₀.₈Ca₀.₂O₁.₈ and 4H-SiC(0001), with two interfaces", "formula": "Ca8C120H24O84Si152", "method": "Quenched from the melt with the learned potential PET-MAD, and partly relaxed in r²SCAN with the channel's inner planes held. The barriers use this stack's line-up, HSE06 edges for the channel, and dielectric-dependent PBE0 edges for the vibrating glass. The channel is two mirrored halves, whose backs are capped with hydrogen and face each other across a gap.", "check_against_measurements": {"summary": "Barriers for holes were compared with 18 photoemission values from three groups, mostly of simple oxides on GaN. A change of insulator within one group's values was 0.63 eV off, against 1.03 eV for predicting no change, but among the metal oxides alone it was hardly better than predicting no change. Barriers for electrons failed the same check (1.6 eV off, no better than no change), and oxynitrides, the interface's own dipole and the other properties are unchecked.", "properties": {"barrier for holes": {"bar": "missed, with an error in a change of 0.63 eV, where 0.5 was allowed and predicting no change gives 1.03", "least_change_taken_as_resolved": "0.65 eV"}}, "failed": {"barrier for electrons": "an error in a change of 1.63 eV, against a bar of 0.50 and 1.60 for predicting no change"}}, "known_limit": "Against 12 measured cases on GaN and SiC, ten of this method's conduction edges were within about 0.8 eV, as often high as low. MgO's was about 3 eV too low, and that of an oxide of Al and Ti 1.5 eV too high. So a change in the barrier for electrons between insulators was no better than predicting none.", "caveats": ["By our own rule, a cell is partly crystallised if its cations' strongest Bragg peak is over half a perfect crystal's. Glassy ones have 0.15 to 0.4 of it, and some lie between.", "The hybrid's gaps of these glasses can miss those of real films by about 2 eV either way. Silica's is 9.9 eV against a measured 8.9 (Afanas'ev and Stesmans, 2000), and MgO's barriers on GaN are 2.3 eV for holes and 0.1 for electrons, against a measured 1.2 and 2.8 (Supardan and colleagues, 2019)."], "against_photoemission": "This very pair wasn't compared. In the check's SiO₂ on 4H-SiC, the insulator's conduction edge over the channel's valence edge is 0.13 eV above one group's measured value, and the barrier for holes is 0.88 eV above one group's measured value. This design may miss by another amount.", "quench_ps": 13.8, "partly_crystallised": false, "strongest_bragg_peak_of_the_cations": 0.252, "barriers_ev": {"electrons": 3.043, "holes": 2.192}, "r2scan_gap_at_one_k_point_ev": 2.565, "largest_force_left_ev_angstrom": 0.126, "structure_from_learned_potential": {"lattice_angstrom": [[9.228, 5.328, 0.0], [-9.228, 5.328, 0.0], [0.0, 0.0, 47.771]], "sites_fractional": [["Si", 0.0074, 0.5031, 0.5758], ["Si", 0.1648, 0.8387, 0.5744], ["Si", 0.9841, 0.0081, 0.5792], ["Si", 0.1684, 0.3371, 0.573], ["Si", 0.3325, 0.6692, 0.5727], ["Si", 0.3358, 0.163, 0.5746], ["Si", 0.4975, 0.5025, 0.5725], ["Si", 0.6602, 0.8293, 0.5714], ["Si", 0.5021, 0.0009, 0.5706], ["Si", 0.6704, 0.3399, 0.5747], ["Si", 0.8263, 0.6682, 0.5758], ["Si", 0.829, 0.1718, 0.572], ["C", 0.1654, 0.6716, 0.5609], ["C", 0.3322, 0.9997, 0.5598], ["C", 0.1634, 0.1644, 0.5639], ["C", 0.3323, 0.502, 0.5593], ["C", 0.4972, 0.8322, 0.5589], ["C", 0.4987, 0.3338, 0.5617], ["C", 0.6648, 0.665, 0.5589], ["C", 0.8269, 0.0019, 0.5606], ["C", 0.6652, 0.1731, 0.5594], ["C", 0.8388, 0.5061, 0.5626], ["C", 0.994, 0.8397, 0.5643], ["C", 0.0008, 0.3359, 0.5603], ["Si", 0.1659, 0.6675, 0.5213], ["Si", 0.3327, 0.9998, 0.5206], ["Si", 0.1652, 0.1651, 0.5221], ["Si", 0.3332, 0.5004, 0.5204], ["Si", 0.4992, 0.8325, 0.52], ["Si", 0.4998, 0.3331, 0.5214], ["Si", 0.6666, 0.666, 0.5203], ["Si", 0.8332, 0.0002, 0.521], ["Si", 0.6667, 0.1685, 0.5204], ["Si", 0.8349, 0.5016, 0.5219], ["Si", 0.9983, 0.835, 0.5225], ["Si", 0.0003, 0.3344, 0.5209], ["C", 0.1667, 0.5, 0.5079], ["C", 0.3333, 0.8333, 0.5079], ["C", 0.1667, 1.0, 0.5079], ["C", 0.3333, 0.3333, 0.5079], ["C", 0.5, 0.6667, 0.5079], ["C", 0.5, 0.1667, 0.5079], ["C", 0.6667, 0.5, 0.5079], ["C", 0.8333, 0.8333, 0.5079], ["C", 0.6667, 1.0, 0.5079], ["C", 0.8333, 0.3333, 0.5079], ["C", 0.0, 0.6667, 0.5079], ["C", 0.0, 0.1667, 0.5079], ["Si", 0.1667, 0.5, 0.4682], ["Si", 0.3333, 0.8333, 0.4682], ["Si", 0.1667, 1.0, 0.4682], ["Si", 0.3333, 0.3333, 0.4682], ["Si", 0.5, 0.6667, 0.4682], ["Si", 0.5, 0.1667, 0.4682], ["Si", 0.6667, 0.5, 0.4682], ["Si", 0.8333, 0.8333, 0.4682], ["Si", 0.6667, 1.0, 0.4682], ["Si", 0.8333, 0.3333, 0.4682], ["Si", 0.0, 0.6667, 0.4682], ["Si", 0.0, 0.1667, 0.4682], ["C", 0.1667, 0.6667, 0.455], ["C", 0.3333, 0.0, 0.455], ["C", 0.1667, 0.1667, 0.455], ["C", 0.3333, 0.5, 0.455], ["C", 0.5, 0.8333, 0.455], ["C", 0.5, 0.3333, 0.455], ["C", 0.6667, 0.6667, 0.455], ["C", 0.8333, 0.0, 0.455], ["C", 0.6667, 0.1667, 0.455], ["C", 0.8333, 0.5, 0.455], ["C", 0.0, 0.8333, 0.455], ["C", 0.0, 0.3333, 0.455], ["Si", 0.1667, 0.6667, 0.4155], ["Si", 0.3333, 0.0, 0.4155], ["Si", 0.1667, 0.1667, 0.4155], ["Si", 0.3333, 0.5, 0.4155], ["Si", 0.5, 0.8333, 0.4155], ["Si", 0.5, 0.3333, 0.4155], ["Si", 0.6667, 0.6667, 0.4155], ["Si", 0.8333, 0.0, 0.4155], ["Si", 0.6667, 0.1667, 0.4155], ["Si", 0.8333, 0.5, 0.4155], ["Si", 0.0, 0.8333, 0.4155], ["Si", 0.0, 0.3333, 0.4155], ["C", 1.0, 0.5, 0.4025], ["C", 0.1667, 0.8333, 0.4025], ["C", 0.0, 0.0, 0.4025], ["C", 0.1667, 0.3333, 0.4025], ["C", 0.3333, 0.6667, 0.4025], ["C", 0.3333, 0.1667, 0.4025], ["C", 0.5, 0.5, 0.4025], ["C", 0.6667, 0.8333, 0.4025], ["C", 0.5, 1.0, 0.4025], ["C", 0.6667, 0.3333, 0.4025], ["C", 0.8333, 0.6667, 0.4025], ["C", 0.8333, 0.1667, 0.4025], ["Si", 1.0, 0.5, 0.3628], ["Si", 0.1667, 0.8333, 0.3628], ["Si", 0.0, 0.0, 0.3628], ["Si", 0.1667, 0.3333, 0.3628], ["Si", 0.3333, 0.6667, 0.3628], ["Si", 0.3333, 0.1667, 0.3628], ["Si", 0.5, 0.5, 0.3628], ["Si", 0.6667, 0.8333, 0.3628], ["Si", 0.5, 1.0, 0.3628], ["Si", 0.6667, 0.3333, 0.3628], ["Si", 0.8333, 0.6667, 0.3628], ["Si", 0.8333, 0.1667, 0.3628], ["C", 0.1667, 0.6667, 0.3496], ["C", 0.3333, 0.0, 0.3496], ["C", 0.1667, 0.1667, 0.3496], ["C", 0.3333, 0.5, 0.3496], ["C", 0.5, 0.8333, 0.3496], ["C", 0.5, 0.3333, 0.3496], ["C", 0.6667, 0.6667, 0.3496], ["C", 0.8333, 0.0, 0.3496], ["C", 0.6667, 0.1667, 0.3496], ["C", 0.8333, 0.5, 0.3496], ["C", 0.0, 0.8333, 0.3496], ["C", 0.0, 0.3333, 0.3496], ["H", 0.1667, 0.6667, 0.3272], ["H", 0.3333, 0.0, 0.3272], ["H", 0.1667, 0.1667, 0.3272], ["H", 0.3333, 0.5, 0.3272], ["H", 0.5, 0.8333, 0.3272], ["H", 0.5, 0.3333, 0.3272], ["H", 0.6667, 0.6667, 0.3272], ["H", 0.8333, 0.0, 0.3272], ["H", 0.6667, 0.1667, 0.3272], ["H", 0.8333, 0.5, 0.3272], ["H", 0.0, 0.8333, 0.3272], ["H", 0.0, 0.3333, 0.3272], ["Si", 0.0055, 0.5074, 0.0009], ["Si", 0.1695, 0.8343, 0.0002], ["Si", 0.0036, 0.006, 0.0027], ["Si", 0.1705, 0.3379, 0.0001], ["Si", 0.3378, 0.6723, 0.9974], ["Si", 0.3302, 0.1672, 0.0001], ["Si", 0.5054, 0.5024, 0.9985], ["Si", 0.6725, 0.8387, 0.0007], ["Si", 0.5068, 0.0176, 0.9973], ["Si", 0.6782, 0.3394, 0.0011], ["Si", 0.8373, 0.6698, 0.0004], ["Si", 0.8365, 0.1704, 0.0026], ["C", 0.172, 0.6711, 0.0137], ["C", 0.3351, 0.003, 0.0119], ["C", 0.1685, 0.1713, 0.0143], ["C", 0.3385, 0.5036, 0.0119], ["C", 0.5053, 0.8438, 0.0107], ["C", 0.5029, 0.3336, 0.0116], ["C", 0.6694, 0.6693, 0.0124], ["C", 0.8374, 0.0033, 0.0149], ["C", 0.6709, 0.1711, 0.0143], ["C", 0.8385, 0.5063, 0.0144], ["C", 0.0032, 0.8383, 0.0131], ["C", 0.0045, 0.3392, 0.0128], ["Si", 0.168, 0.6675, 0.0527], ["Si", 0.334, 0.0001, 0.0523], ["Si", 0.167, 0.1675, 0.0535], ["Si", 0.3344, 0.5009, 0.052], ["Si", 0.5005, 0.8357, 0.0516], ["Si", 0.5001, 0.3333, 0.0522], ["Si", 0.6666, 0.6667, 0.0525], ["Si", 0.8338, 0.0001, 0.0538], ["Si", 0.6666, 0.1666, 0.0532], ["Si", 0.8342, 0.5011, 0.0533], ["Si", 0.0004, 0.834, 0.053], ["Si", 0.0012, 0.335, 0.0528], ["C", 0.1667, 0.5, 0.0658], ["C", 0.3333, 0.8333, 0.0658], ["C", 0.1667, 1.0, 0.0658], ["C", 0.3333, 0.3333, 0.0658], ["C", 0.5, 0.6667, 0.0658], ["C", 0.5, 0.1667, 0.0658], ["C", 0.6667, 0.5, 0.0658], ["C", 0.8333, 0.8333, 0.0658], ["C", 0.6667, 1.0, 0.0658], ["C", 0.8333, 0.3333, 0.0658], ["C", 0.0, 0.6667, 0.0658], ["C", 0.0, 0.1667, 0.0658], ["Si", 0.1667, 0.5, 0.1054], ["Si", 0.3333, 0.8333, 0.1054], ["Si", 0.1667, 1.0, 0.1054], ["Si", 0.3333, 0.3333, 0.1054], ["Si", 0.5, 0.6667, 0.1054], ["Si", 0.5, 0.1667, 0.1054], ["Si", 0.6667, 0.5, 0.1054], ["Si", 0.8333, 0.8333, 0.1054], ["Si", 0.6667, 1.0, 0.1054], ["Si", 0.8333, 0.3333, 0.1054], ["Si", 0.0, 0.6667, 0.1054], ["Si", 0.0, 0.1667, 0.1054], ["C", 0.1667, 0.6667, 0.1186], ["C", 0.3333, 0.0, 0.1186], ["C", 0.1667, 0.1667, 0.1186], ["C", 0.3333, 0.5, 0.1186], ["C", 0.5, 0.8333, 0.1186], ["C", 0.5, 0.3333, 0.1186], ["C", 0.6667, 0.6667, 0.1186], ["C", 0.8333, 0.0, 0.1186], ["C", 0.6667, 0.1667, 0.1186], ["C", 0.8333, 0.5, 0.1186], ["C", 0.0, 0.8333, 0.1186], ["C", 0.0, 0.3333, 0.1186], ["Si", 0.1667, 0.6667, 0.1581], ["Si", 0.3333, 0.0, 0.1581], ["Si", 0.1667, 0.1667, 0.1581], ["Si", 0.3333, 0.5, 0.1581], ["Si", 0.5, 0.8333, 0.1581], ["Si", 0.5, 0.3333, 0.1581], ["Si", 0.6667, 0.6667, 0.1581], ["Si", 0.8333, 0.0, 0.1581], ["Si", 0.6667, 0.1667, 0.1581], ["Si", 0.8333, 0.5, 0.1581], ["Si", 0.0, 0.8333, 0.1581], ["Si", 0.0, 0.3333, 0.1581], ["C", 1.0, 0.5, 0.1712], ["C", 0.1667, 0.8333, 0.1712], ["C", 0.0, 0.0, 0.1712], ["C", 0.1667, 0.3333, 0.1712], ["C", 0.3333, 0.6667, 0.1712], ["C", 0.3333, 0.1667, 0.1712], ["C", 0.5, 0.5, 0.1712], ["C", 0.6667, 0.8333, 0.1712], ["C", 0.5, 1.0, 0.1712], ["C", 0.6667, 0.3333, 0.1712], ["C", 0.8333, 0.6667, 0.1712], ["C", 0.8333, 0.1667, 0.1712], ["Si", 1.0, 0.5, 0.2108], ["Si", 0.1667, 0.8333, 0.2108], ["Si", 0.0, 0.0, 0.2108], ["Si", 0.1667, 0.3333, 0.2108], ["Si", 0.3333, 0.6667, 0.2108], ["Si", 0.3333, 0.1667, 0.2108], ["Si", 0.5, 0.5, 0.2108], ["Si", 0.6667, 0.8333, 0.2108], ["Si", 0.5, 1.0, 0.2108], ["Si", 0.6667, 0.3333, 0.2108], ["Si", 0.8333, 0.6667, 0.2108], ["Si", 0.8333, 0.1667, 0.2108], ["C", 0.1667, 0.6667, 0.224], ["C", 0.3333, 0.0, 0.224], ["C", 0.1667, 0.1667, 0.224], ["C", 0.3333, 0.5, 0.224], ["C", 0.5, 0.8333, 0.224], ["C", 0.5, 0.3333, 0.224], ["C", 0.6667, 0.6667, 0.224], ["C", 0.8333, 0.0, 0.224], ["C", 0.6667, 0.1667, 0.224], ["C", 0.8333, 0.5, 0.224], ["C", 0.0, 0.8333, 0.224], ["C", 0.0, 0.3333, 0.224], ["H", 0.1667, 0.6667, 0.2464], ["H", 0.3333, 0.0, 0.2464], ["H", 0.1667, 0.1667, 0.2464], ["H", 0.3333, 0.5, 0.2464], ["H", 0.5, 0.8333, 0.2464], ["H", 0.5, 0.3333, 0.2464], ["H", 0.6667, 0.6667, 0.2464], ["H", 0.8333, 0.0, 0.2464], ["H", 0.6667, 0.1667, 0.2464], ["H", 0.8333, 0.5, 0.2464], ["H", 0.0, 0.8333, 0.2464], ["H", 0.0, 0.3333, 0.2464], ["Si", 0.9406, 0.7539, 0.7823], ["O", 0.6775, 0.9811, 0.6435], ["O", 0.9825, 0.9756, 0.7372], ["O", 0.9806, 0.0415, 0.8499], ["O", 0.9816, 0.3849, 0.7026], ["Si", 0.4576, 0.1384, 0.8189], ["O", 0.8159, 0.6916, 0.7579], ["Si", 0.6967, 0.0474, 0.9061], ["O", 0.1908, 0.051, 0.6491], ["O", 0.8235, 0.4086, 0.6608], ["Si", 0.694, 0.0991, 0.7246], ["Si", 0.889, 0.9848, 0.7111], ["O", 0.4831, 0.168, 0.7853], ["O", 0.388, 0.2935, 0.8755], ["O", 0.1748, 0.8595, 0.6086], ["O", 0.7115, 0.8607, 0.9668], ["Si", 0.1079, 0.9865, 0.6795], ["O", 0.3231, 0.6532, 0.6067], ["O", 0.8546, 0.6969, 0.8108], ["O", 0.2403, 0.4922, 0.653], ["O", 0.6523, 0.5459, 0.7132], ["O", 0.0799, 0.7643, 0.8684], ["O", 0.6264, 0.6755, 0.6542], ["O", 0.4756, 0.6444, 0.877], ["O", 0.0996, 0.3928, 0.8134], ["O", 0.2353, 0.1468, 0.7553], ["O", 0.3517, 0.1449, 0.609], ["Si", 0.2753, 0.994, 0.6293], ["Si", 0.6791, 0.0419, 0.8098], ["Si", 0.6297, 0.6568, 0.8812], ["O", 0.2456, 0.0864, 0.6999], ["O", 0.4163, 0.4448, 0.8277], ["O", 0.5154, 0.0734, 0.9642], ["Ca", 0.6146, 0.6051, 0.7937], ["O", 0.0032, 0.0565, 0.685], ["O", 0.0354, 0.1767, 0.781], ["Ca", 0.5434, 0.6768, 0.7037], ["O", 0.3497, 0.792, 0.7689], ["O", 0.8699, 0.5113, 0.7298], ["Si", 0.5279, 0.4604, 0.932], ["O", 0.8343, 0.1501, 0.9688], ["Si", 0.8443, 0.0926, 0.6311], ["O", 0.5753, 0.4052, 0.6541], ["Si", 0.8604, 0.296, 0.6783], ["O", 0.1503, 0.6241, 0.7326], ["Si", 0.097, 0.6839, 0.8933], ["O", 0.3356, 0.6708, 0.9647], ["O", 0.537, 0.3117, 0.9302], ["Si", 0.5723, 0.2453, 0.7579], ["Si", 0.0031, 0.6674, 0.954], ["O", 0.5258, 0.505, 0.9646], ["Si", 0.8356, 0.0136, 0.954], ["O", 0.1703, 0.1704, 0.9174], ["Si", 0.5135, 0.8363, 0.7587], ["O", 0.6402, 0.4204, 0.7625], ["O", 0.6949, 0.2044, 0.7495], ["Si", 0.0667, 0.0634, 0.7645], ["O", 0.9145, 0.214, 0.6561], ["O", 0.1827, 0.358, 0.6071], ["O", 0.5295, 0.6961, 0.7554], ["O", 0.8316, 0.0328, 0.9217], ["Ca", 0.0549, 0.8887, 0.8361], ["O", 0.1791, 0.3466, 0.8747], ["O", 0.8214, 0.1803, 0.6057], ["O", 0.1636, 0.3123, 0.9657], ["Si", 0.1934, 0.5073, 0.6226], ["Si", 0.9856, 0.298, 0.7896], ["O", 0.239, 0.9112, 0.7383], ["Ca", 0.3466, 0.3481, 0.6441], ["O", 0.3693, 0.4271, 0.9202], ["O", 0.791, 0.6673, 0.61], ["O", 0.697, 0.1913, 0.9199], ["O", 0.1442, 0.8152, 0.966], ["O", 0.6418, 0.5362, 0.862], ["Si", 0.611, 0.2217, 0.9441], ["O", 0.2913, 0.1544, 0.9661], ["O", 0.5044, 0.5181, 0.6071], ["Si", 0.7431, 0.5436, 0.7388], ["O", 0.2006, 0.6209, 0.8933], ["Si", 0.2023, 0.7621, 0.7536], ["O", 0.5546, 0.9334, 0.7289], ["O", 0.6473, 0.8044, 0.6049], ["O", 0.0019, 0.6671, 0.9206], ["O", 0.0286, 0.8173, 0.6809], ["Si", 0.6695, 0.3423, 0.6422], ["Ca", 0.8023, 0.6426, 0.6754], ["Si", 0.1683, 0.1772, 0.9508], ["O", 0.7112, 0.1789, 0.6948], ["O", 0.9441, 0.0308, 0.6136], ["O", 0.0444, 0.5028, 0.6097], ["O", 0.5544, 0.2955, 0.8345], ["Ca", 0.1731, 0.2332, 0.8302], ["O", 0.3746, 0.9434, 0.6472], ["Ca", 0.2733, 0.5511, 0.8501], ["O", 0.2902, 0.0725, 0.8266], ["Si", 0.5451, 0.0133, 0.6366], ["O", 0.6254, 0.9496, 0.7812], ["O", 0.7651, 0.0756, 0.8749], ["Si", 0.9974, 0.4705, 0.7319], ["Si", 0.2711, 0.3098, 0.8953], ["O", 0.5459, 0.0505, 0.8248], ["O", 0.466, 0.1858, 0.7312], ["O", 0.5459, 0.9112, 0.9119], ["Si", 0.8131, 0.9727, 0.8577], ["O", 0.5132, 0.9924, 0.6037], ["O", 0.71, 0.3418, 0.9678], ["Si", 0.4985, 0.3935, 0.8499], ["O", 0.6889, 0.3587, 0.6082], ["O", 0.7632, 0.818, 0.8742], ["Ca", 0.4022, 0.6853, 0.9203], ["O", 0.7607, 0.8349, 0.7018], ["O", 0.0285, 0.9323, 0.7866], ["Si", 0.2935, 0.0788, 0.7311], ["O", 0.0699, 0.7179, 0.7759], ["O", 0.002, 0.0319, 0.9646], ["O", 0.8416, 0.0928, 0.726], ["O", 0.8207, 0.1999, 0.8027], ["O", 0.6406, 0.604, 0.9142], ["O", 0.7184, 0.9389, 0.8288], ["O", 0.9887, 0.3834, 0.7607], ["Si", 0.6414, 0.6675, 0.6218], ["O", 0.0061, 0.5275, 0.9668], ["O", 0.8602, 0.6692, 0.9663], ["O", 0.6032, 0.1735, 0.647]]}, "structure_after_r2scan": {"lattice_angstrom": [[9.228, 5.328, 0.0], [-9.228, 5.328, 0.0], [0.0, 0.0, 47.771]], "sites_fractional": [["Si", 0.0061, 0.4999, 0.5758], ["Si", 0.1633, 0.8355, 0.574], ["Si", 0.9831, 0.003, 0.5785], ["Si", 0.1673, 0.3341, 0.5728], ["Si", 0.3311, 0.6662, 0.5727], ["Si", 0.334, 0.1598, 0.5747], ["Si", 0.4963, 0.4994, 0.572], ["Si", 0.6591, 0.8267, 0.5713], ["Si", 0.5009, 0.9984, 0.5706], ["Si", 0.6697, 0.3354, 0.5749], ["Si", 0.8249, 0.665, 0.5755], ["Si", 0.8281, 0.168, 0.572], ["C", 0.1643, 0.669, 0.5609], ["C", 0.3313, 0.9973, 0.5597], ["C", 0.1627, 0.1618, 0.5637], ["C", 0.3314, 0.4994, 0.5591], ["C", 0.4962, 0.83, 0.559], ["C", 0.4983, 0.3309, 0.5619], ["C", 0.6637, 0.6627, 0.5588], ["C", 0.8261, 0.9988, 0.5603], ["C", 0.6647, 0.1699, 0.5594], ["C", 0.8371, 0.5029, 0.5628], ["C", 0.9928, 0.8361, 0.5638], ["C", 0.9994, 0.3328, 0.5603], ["Si", 0.1658, 0.667, 0.5213], ["Si", 0.3327, 0.9994, 0.5207], ["Si", 0.1652, 0.1647, 0.5221], ["Si", 0.3331, 0.5001, 0.5204], ["Si", 0.4989, 0.832, 0.5202], ["Si", 0.4997, 0.3324, 0.5215], ["Si", 0.6664, 0.6657, 0.5203], ["Si", 0.8328, 0.9996, 0.521], ["Si", 0.6666, 0.168, 0.5205], ["Si", 0.8348, 0.501, 0.522], ["Si", 0.9979, 0.8342, 0.5224], ["Si", 0.0, 0.3339, 0.521], ["C", 0.1667, 0.5, 0.5079], ["C", 0.3333, 0.8333, 0.5079], ["C", 0.1667, 1.0, 0.5079], ["C", 0.3333, 0.3333, 0.5079], ["C", 0.5, 0.6667, 0.5079], ["C", 0.5, 0.1667, 0.5079], ["C", 0.6667, 0.5, 0.5079], ["C", 0.8333, 0.8333, 0.5079], ["C", 0.6667, 1.0, 0.5079], ["C", 0.8333, 0.3333, 0.5079], ["C", 0.0, 0.6667, 0.5079], ["C", 0.0, 0.1667, 0.5079], ["Si", 0.1667, 0.5, 0.4682], ["Si", 0.3333, 0.8333, 0.4682], ["Si", 0.1667, 1.0, 0.4682], ["Si", 0.3333, 0.3333, 0.4682], ["Si", 0.5, 0.6667, 0.4682], ["Si", 0.5, 0.1667, 0.4682], ["Si", 0.6667, 0.5, 0.4682], ["Si", 0.8333, 0.8333, 0.4682], ["Si", 0.6667, 1.0, 0.4682], ["Si", 0.8333, 0.3333, 0.4682], ["Si", 0.0, 0.6667, 0.4682], ["Si", 0.0, 0.1667, 0.4682], ["C", 0.1667, 0.6667, 0.455], ["C", 0.3333, 0.0, 0.455], ["C", 0.1667, 0.1667, 0.455], ["C", 0.3333, 0.5, 0.455], ["C", 0.5, 0.8333, 0.455], ["C", 0.5, 0.3333, 0.455], ["C", 0.6667, 0.6667, 0.455], ["C", 0.8333, 0.0, 0.455], ["C", 0.6667, 0.1667, 0.455], ["C", 0.8333, 0.5, 0.455], ["C", 0.0, 0.8333, 0.455], ["C", 0.0, 0.3333, 0.455], ["Si", 0.1667, 0.6667, 0.4155], ["Si", 0.3333, 0.0, 0.4155], ["Si", 0.1667, 0.1667, 0.4155], ["Si", 0.3333, 0.5, 0.4155], ["Si", 0.5, 0.8333, 0.4155], ["Si", 0.5, 0.3333, 0.4155], ["Si", 0.6667, 0.6667, 0.4155], ["Si", 0.8333, 0.0, 0.4155], ["Si", 0.6667, 0.1667, 0.4155], ["Si", 0.8333, 0.5, 0.4155], ["Si", 0.0, 0.8333, 0.4155], ["Si", 0.0, 0.3333, 0.4155], ["C", 1.0, 0.5, 0.4025], ["C", 0.1667, 0.8333, 0.4025], ["C", 0.0, 0.0, 0.4025], ["C", 0.1667, 0.3333, 0.4025], ["C", 0.3333, 0.6667, 0.4025], ["C", 0.3333, 0.1667, 0.4025], ["C", 0.5, 0.5, 0.4025], ["C", 0.6667, 0.8333, 0.4025], ["C", 0.5, 1.0, 0.4025], ["C", 0.6667, 0.3333, 0.4025], ["C", 0.8333, 0.6667, 0.4025], ["C", 0.8333, 0.1667, 0.4025], ["Si", 1.0, 0.5, 0.3628], ["Si", 0.1667, 0.8333, 0.3628], ["Si", 0.0, 0.0, 0.3628], ["Si", 0.1667, 0.3333, 0.3628], ["Si", 0.3333, 0.6667, 0.3628], ["Si", 0.3333, 0.1667, 0.3628], ["Si", 0.5, 0.5, 0.3628], ["Si", 0.6667, 0.8333, 0.3628], ["Si", 0.5, 1.0, 0.3628], ["Si", 0.6667, 0.3333, 0.3628], ["Si", 0.8333, 0.6667, 0.3628], ["Si", 0.8333, 0.1667, 0.3628], ["C", 0.1667, 0.6667, 0.3496], ["C", 0.3333, 0.0, 0.3496], ["C", 0.1667, 0.1667, 0.3496], ["C", 0.3333, 0.5, 0.3496], ["C", 0.5, 0.8333, 0.3496], ["C", 0.5, 0.3333, 0.3496], ["C", 0.6667, 0.6667, 0.3496], ["C", 0.8333, 0.0, 0.3496], ["C", 0.6667, 0.1667, 0.3496], ["C", 0.8333, 0.5, 0.3496], ["C", 0.0, 0.8333, 0.3496], ["C", 0.0, 0.3333, 0.3496], ["H", 0.1667, 0.6667, 0.3272], ["H", 0.3333, 0.0, 0.3272], ["H", 0.1667, 0.1667, 0.3272], ["H", 0.3333, 0.5, 0.3272], ["H", 0.5, 0.8333, 0.3272], ["H", 0.5, 0.3333, 0.3272], ["H", 0.6667, 0.6667, 0.3272], ["H", 0.8333, 0.0, 0.3272], ["H", 0.6667, 0.1667, 0.3272], ["H", 0.8333, 0.5, 0.3272], ["H", 0.0, 0.8333, 0.3272], ["H", 0.0, 0.3333, 0.3272], ["Si", 0.004, 0.5043, 0.0005], ["Si", 0.1681, 0.8314, 0.0], ["Si", 0.0016, 0.0021, 0.0031], ["Si", 0.1689, 0.334, 0.9998], ["Si", 0.3364, 0.6683, 0.9973], ["Si", 0.3292, 0.1638, 0.0004], ["Si", 0.5033, 0.4976, 0.9984], ["Si", 0.6704, 0.8349, 0.0006], ["Si", 0.5047, 0.0117, 0.9977], ["Si", 0.6761, 0.3346, 0.0005], ["Si", 0.8363, 0.6666, 0.0], ["Si", 0.8346, 0.1668, 0.0023], ["C", 0.1709, 0.6682, 0.0135], ["C", 0.3339, 0.9996, 0.0121], ["C", 0.1671, 0.1681, 0.0144], ["C", 0.3371, 0.5, 0.0117], ["C", 0.5037, 0.8396, 0.0109], ["C", 0.5021, 0.3305, 0.0117], ["C", 0.6679, 0.6657, 0.0121], ["C", 0.8357, 0.0002, 0.0149], ["C", 0.6694, 0.1676, 0.0142], ["C", 0.8363, 0.5023, 0.0139], ["C", 0.0018, 0.8352, 0.0132], ["C", 0.0029, 0.336, 0.0124], ["Si", 0.1678, 0.667, 0.0525], ["Si", 0.3336, 0.9994, 0.0523], ["Si", 0.1668, 0.1671, 0.0534], ["Si", 0.334, 0.5, 0.0518], ["Si", 0.5003, 0.835, 0.0516], ["Si", 0.5001, 0.3326, 0.0521], ["Si", 0.6665, 0.666, 0.0523], ["Si", 0.8335, 0.9997, 0.0537], ["Si", 0.6665, 0.1662, 0.0531], ["Si", 0.8337, 0.5004, 0.0529], ["Si", 0.0001, 0.8334, 0.0529], ["Si", 0.0009, 0.3346, 0.0526], ["C", 0.1667, 0.5, 0.0658], ["C", 0.3333, 0.8333, 0.0658], ["C", 0.1667, 1.0, 0.0658], ["C", 0.3333, 0.3333, 0.0658], ["C", 0.5, 0.6667, 0.0658], ["C", 0.5, 0.1667, 0.0658], ["C", 0.6667, 0.5, 0.0658], ["C", 0.8333, 0.8333, 0.0658], ["C", 0.6667, 1.0, 0.0658], ["C", 0.8333, 0.3333, 0.0658], ["C", 0.0, 0.6667, 0.0658], ["C", 0.0, 0.1667, 0.0658], ["Si", 0.1667, 0.5, 0.1054], ["Si", 0.3333, 0.8333, 0.1054], ["Si", 0.1667, 1.0, 0.1054], ["Si", 0.3333, 0.3333, 0.1054], ["Si", 0.5, 0.6667, 0.1054], ["Si", 0.5, 0.1667, 0.1054], ["Si", 0.6667, 0.5, 0.1054], ["Si", 0.8333, 0.8333, 0.1054], ["Si", 0.6667, 1.0, 0.1054], ["Si", 0.8333, 0.3333, 0.1054], ["Si", 0.0, 0.6667, 0.1054], ["Si", 0.0, 0.1667, 0.1054], ["C", 0.1667, 0.6667, 0.1186], ["C", 0.3333, 0.0, 0.1186], ["C", 0.1667, 0.1667, 0.1186], ["C", 0.3333, 0.5, 0.1186], ["C", 0.5, 0.8333, 0.1186], ["C", 0.5, 0.3333, 0.1186], ["C", 0.6667, 0.6667, 0.1186], ["C", 0.8333, 0.0, 0.1186], ["C", 0.6667, 0.1667, 0.1186], ["C", 0.8333, 0.5, 0.1186], ["C", 0.0, 0.8333, 0.1186], ["C", 0.0, 0.3333, 0.1186], ["Si", 0.1667, 0.6667, 0.1581], ["Si", 0.3333, 0.0, 0.1581], ["Si", 0.1667, 0.1667, 0.1581], ["Si", 0.3333, 0.5, 0.1581], ["Si", 0.5, 0.8333, 0.1581], ["Si", 0.5, 0.3333, 0.1581], ["Si", 0.6667, 0.6667, 0.1581], ["Si", 0.8333, 0.0, 0.1581], ["Si", 0.6667, 0.1667, 0.1581], ["Si", 0.8333, 0.5, 0.1581], ["Si", 0.0, 0.8333, 0.1581], ["Si", 0.0, 0.3333, 0.1581], ["C", 1.0, 0.5, 0.1712], ["C", 0.1667, 0.8333, 0.1712], ["C", 0.0, 0.0, 0.1712], ["C", 0.1667, 0.3333, 0.1712], ["C", 0.3333, 0.6667, 0.1712], ["C", 0.3333, 0.1667, 0.1712], ["C", 0.5, 0.5, 0.1712], ["C", 0.6667, 0.8333, 0.1712], ["C", 0.5, 1.0, 0.1712], ["C", 0.6667, 0.3333, 0.1712], ["C", 0.8333, 0.6667, 0.1712], ["C", 0.8333, 0.1667, 0.1712], ["Si", 1.0, 0.5, 0.2108], ["Si", 0.1667, 0.8333, 0.2108], ["Si", 0.0, 0.0, 0.2108], ["Si", 0.1667, 0.3333, 0.2108], ["Si", 0.3333, 0.6667, 0.2108], ["Si", 0.3333, 0.1667, 0.2108], ["Si", 0.5, 0.5, 0.2108], ["Si", 0.6667, 0.8333, 0.2108], ["Si", 0.5, 1.0, 0.2108], ["Si", 0.6667, 0.3333, 0.2108], ["Si", 0.8333, 0.6667, 0.2108], ["Si", 0.8333, 0.1667, 0.2108], ["C", 0.1667, 0.6667, 0.224], ["C", 0.3333, 0.0, 0.224], ["C", 0.1667, 0.1667, 0.224], ["C", 0.3333, 0.5, 0.224], ["C", 0.5, 0.8333, 0.224], ["C", 0.5, 0.3333, 0.224], ["C", 0.6667, 0.6667, 0.224], ["C", 0.8333, 0.0, 0.224], ["C", 0.6667, 0.1667, 0.224], ["C", 0.8333, 0.5, 0.224], ["C", 0.0, 0.8333, 0.224], ["C", 0.0, 0.3333, 0.224], ["H", 0.1667, 0.6667, 0.2464], ["H", 0.3333, 0.0, 0.2464], ["H", 0.1667, 0.1667, 0.2464], ["H", 0.3333, 0.5, 0.2464], ["H", 0.5, 0.8333, 0.2464], ["H", 0.5, 0.3333, 0.2464], ["H", 0.6667, 0.6667, 0.2464], ["H", 0.8333, 0.0, 0.2464], ["H", 0.6667, 0.1667, 0.2464], ["H", 0.8333, 0.5, 0.2464], ["H", 0.0, 0.8333, 0.2464], ["H", 0.0, 0.3333, 0.2464], ["Si", 0.9271, 0.7114, 0.7829], ["O", 0.6709, 0.973, 0.6431], ["O", 0.9698, 0.9374, 0.7386], ["O", 0.972, 0.0046, 0.8503], ["O", 0.9766, 0.3496, 0.7034], ["Si", 0.448, 0.1018, 0.8204], ["O", 0.8081, 0.653, 0.7576], ["Si", 0.6942, 0.0298, 0.9056], ["O", 0.1889, 0.0436, 0.6498], ["O", 0.8208, 0.3825, 0.6616], ["Si", 0.6847, 0.066, 0.725], ["Si", 0.8816, 0.9534, 0.7124], ["O", 0.4759, 0.1378, 0.787], ["O", 0.3758, 0.261, 0.8764], ["O", 0.1688, 0.8553, 0.6081], ["O", 0.7087, 0.855, 0.9667], ["Si", 0.1022, 0.9662, 0.6793], ["O", 0.3215, 0.6487, 0.6066], ["O", 0.8357, 0.6529, 0.8108], ["O", 0.24, 0.4861, 0.6529], ["O", 0.647, 0.5154, 0.7126], ["O", 0.0485, 0.6885, 0.8643], ["O", 0.6195, 0.6658, 0.6539], ["O", 0.4618, 0.6139, 0.8762], ["O", 0.091, 0.3559, 0.8141], ["O", 0.2228, 0.1051, 0.7568], ["O", 0.3464, 0.1392, 0.6092], ["Si", 0.2701, 0.9863, 0.6293], ["Si", 0.6695, 0.0068, 0.8102], ["Si", 0.6159, 0.6271, 0.881], ["O", 0.2356, 0.0518, 0.7012], ["O", 0.4066, 0.4053, 0.8276], ["O", 0.5132, 0.0617, 0.9642], ["Ca", 0.5984, 0.5613, 0.7932], ["O", 0.9974, 0.0333, 0.687], ["O", 0.0237, 0.1358, 0.7827], ["Ca", 0.5365, 0.6492, 0.7042], ["O", 0.3403, 0.7582, 0.7692], ["O", 0.8577, 0.468, 0.7308], ["Si", 0.5188, 0.4407, 0.9323], ["O", 0.8314, 0.1437, 0.9684], ["Si", 0.8392, 0.0781, 0.6304], ["O", 0.5859, 0.4057, 0.6534], ["Si", 0.8551, 0.2679, 0.6789], ["O", 0.1394, 0.5855, 0.7336], ["Si", 0.0816, 0.6447, 0.8927], ["O", 0.3361, 0.6654, 0.9646], ["O", 0.5305, 0.294, 0.93], ["Si", 0.5601, 0.2073, 0.7587], ["Si", 0.0039, 0.6659, 0.9536], ["O", 0.5189, 0.4923, 0.9644], ["Si", 0.8333, 0.007, 0.9541], ["O", 0.1606, 0.1482, 0.9183], ["Si", 0.5042, 0.8031, 0.7589], ["O", 0.6242, 0.3828, 0.7616], ["O", 0.6843, 0.1694, 0.7501], ["Si", 0.0544, 0.0223, 0.7661], ["O", 0.9131, 0.1917, 0.6564], ["O", 0.1832, 0.355, 0.607], ["O", 0.5205, 0.6631, 0.7551], ["O", 0.8326, 0.024, 0.9217], ["Ca", 0.0406, 0.8457, 0.8368], ["O", 0.1674, 0.3141, 0.8745], ["O", 0.8207, 0.1719, 0.6058], ["O", 0.1612, 0.3048, 0.9655], ["Si", 0.1923, 0.5029, 0.6227], ["Si", 0.976, 0.2598, 0.7906], ["O", 0.2184, 0.8673, 0.7386], ["Ca", 0.353, 0.3478, 0.6428], ["O", 0.3592, 0.4033, 0.9202], ["O", 0.7887, 0.6621, 0.6096], ["O", 0.689, 0.1724, 0.9191], ["O", 0.1437, 0.813, 0.9658], ["O", 0.6284, 0.5039, 0.8627], ["Si", 0.6077, 0.2072, 0.9438], ["O", 0.2897, 0.1483, 0.9665], ["O", 0.5034, 0.5137, 0.6066], ["Si", 0.7332, 0.5057, 0.7383], ["O", 0.191, 0.5902, 0.8954], ["Si", 0.1894, 0.7226, 0.7546], ["O", 0.5447, 0.8994, 0.7289], ["O", 0.6459, 0.7994, 0.6048], ["O", 0.0064, 0.6651, 0.92], ["O", 0.0229, 0.7973, 0.6777], ["Si", 0.6706, 0.3298, 0.6425], ["Ca", 0.7949, 0.6282, 0.6746], ["Si", 0.1646, 0.1677, 0.9514], ["O", 0.7055, 0.1471, 0.6951], ["O", 0.9403, 0.0189, 0.6131], ["O", 0.0433, 0.4983, 0.6097], ["O", 0.5436, 0.2571, 0.8367], ["Ca", 0.1649, 0.1981, 0.831], ["O", 0.3655, 0.9277, 0.6464], ["Ca", 0.252, 0.517, 0.851], ["O", 0.2796, 0.0315, 0.828], ["Si", 0.5373, 0.0035, 0.6368], ["O", 0.6142, 0.9153, 0.7815], ["O", 0.7611, 0.0507, 0.8742], ["Si", 0.9878, 0.4311, 0.7329], ["Si", 0.2613, 0.2828, 0.8958], ["O", 0.5364, 0.014, 0.8255], ["O", 0.4516, 0.1394, 0.7326], ["O", 0.5465, 0.8905, 0.9116], ["Si", 0.805, 0.9418, 0.8579], ["O", 0.5127, 0.9928, 0.6037], ["O", 0.7064, 0.3313, 0.9671], ["Si", 0.4879, 0.3584, 0.8507], ["O", 0.6913, 0.3464, 0.6086], ["O", 0.7514, 0.7875, 0.8745], ["Ca", 0.3979, 0.6663, 0.9205], ["O", 0.7563, 0.8041, 0.7019], ["O", 0.0157, 0.8895, 0.7878], ["Si", 0.2787, 0.0369, 0.7322], ["O", 0.0584, 0.6767, 0.7773], ["O", 0.999, 0.0251, 0.9651], ["O", 0.8302, 0.0572, 0.7275], ["O", 0.8102, 0.1646, 0.8032], ["O", 0.6296, 0.5824, 0.9142], ["O", 0.7106, 0.9049, 0.8289], ["O", 0.9809, 0.3431, 0.7613], ["Si", 0.6398, 0.6621, 0.6215], ["O", 0.0051, 0.5249, 0.9663], ["O", 0.8604, 0.6669, 0.9658], ["O", 0.5858, 0.1604, 0.6484]]}, "definitions": "The barrier for holes is the channel's valence edge less the insulator's, and that for electrons is the insulator's conduction edge less the channel's. By our own rule, the glass's valence edge passes over one filled level for every 20 anions, which in oxides usually puts it 0.2 to 0.7 eV under the highest, and with nitrogen can put it further. Its conduction edge passes over up to as many empty levels that are spread over fewer than ten atoms.", "run_times": ["r²SCAN and HSE06 on the channel's crystal (8 atoms): 8 s on 16 vCPUs (Intel Xeon).", "melt, quench and vibrations of the glass with PET-MAD, 6 runs (112 atoms): 963 to 2,879 s each on 4 vCPUs (AMD EPYC, Intel Xeon).", "r²SCAN relaxation of the glass in the DFT code, 6 runs (112 atoms): 143 to 340 s each on 16 vCPUs (AMD EPYC).", "levels of the glass in the DFT code, once with HSE06 and twice with dielectric-dependent PBE0, 6 runs (112 atoms): 212 to 683 s each on 16 vCPUs (AMD EPYC, Intel Xeon).", "melt and quench of the insulator on the channel with PET-MAD, 10 runs (292 atoms): 801 to 4,091 s each on 16 vCPUs (AMD EPYC, Intel Xeon).", "r²SCAN relaxation of the stack in the DFT code, 10 runs (388 atoms): 167 to 301 s each on 16 vCPUs (AMD EPYC)."]}